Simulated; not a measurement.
{"formula": "BaNiCrS3", "space_group": "Cmcm", "property": "magnetic ground state among collinear orders", "method": {"name": "r²SCAN", "program": "dft", "known_error": "On metals of V to Ni other than oxides and halides in our tests, it told rightly whether a magnet has a net moment or is an antiferromagnet in 82 of 96, made strong magnets' net moments 14% too large on average, and gave moments to 13 of 22 that have no magnetic order. Its competing phases and elements may have used any of our builds. Put on one zero, their energies agreed within 0.13 meV per atom in nine of ten, but about one magnetic run in fifty ended in another state."}, "notes": ["The moments are spins alone, and a site's is that within a sphere whose radius is about 0.4 of its atom's shortest bond.", "A label such as S1 counts that element's sites, in the structure's order.", "The polarisation is averaged over about 0.1 eV.", "Without a U, r²SCAN can turn an insulating sulfide or selenide with moments into a metal, as r²SCAN did GaV₄S₈ in our tests, though most such metals had no gap in HSE06 either.", "r²SCAN can give a metal moments that are too large, or that the real one lacks, and can choose the wrong order."], "caution": "Some of these results are doubtful; see the notes after them.", "structure": {"cell": {"a": 3.816, "b": 13.242, "c": 9.472}, "sites": [["Ba", "4c", 0, 0.2527, 0.25], ["Ni", "4c", 0, 0.5269, 0.25], ["Cr", "4a", 0, 0, 0], ["S", "4c", 0, 0.938, 0.25], ["S", "8f", 0, 0.3814, 0.5525]], "relaxed_in": "r²SCAN", "starting_structure": "a calculated one from the Alexandria database"}, "values": {"magnetic_order": "ferrimagnetic", "kind_of_order_is_decided_in_this_method": true, "net_moment_μB_per_formula_unit": 2.0, "magnetisation_T": 0.19, "site_moments_μB": {"Ni": -0.88, "Cr": 3.05, "S1": -0.11, "S2": -0.11}, "spin_polarisation_at_fermi_level_percent": 100, "whole_band_gap_of_the_insulating_spin_eV": 0.98, "list_of_orders": [{"order": "parallel spins (0.2 μB on Ni)", "energy_meV_per_magnetic_atom": 0}, {"order": "spins opposed in none of the Cr–Cr pairs at 3.74 Å, none at 4.74 Å and all at 6.87 Å", "energy_meV_per_magnetic_atom": 3.5}, {"order": "spins opposed in none of the Cr–Cr pairs at 3.74 Å, all at 4.74 Å and none at 6.87 Å", "energy_meV_per_magnetic_atom": 56}, {"order": "spins opposed in none of the Cr–Cr pairs at 3.74 Å, all at 4.74 Å and all at 6.87 Å", "energy_meV_per_magnetic_atom": 77}]}, "ground_state": {"method": "r²SCAN", "program": "dft", "energy_above_hull_meV_per_atom": 73}, "notes_on_the_results": {"notes": ["By their coarse meshes of k-points, the list's energies can be several meV off.", "Spins are opposed in all of the Cr–Ni pairs at 3.06 Å and in none of the Cr–Cr pairs at 3.82 Å. The pairs that S bridges at over 140° are Cr–S–Cr at 4.74 Å (142°), all parallel.", "This is the lowest state found from 15 collinear starts. The list's distances and energies, per Ni or Cr atom, are from rougher runs with fewer k-points, on the structure to which parallel spins first relaxed. With the two compared states relaxed and with the full k-points, the best other state whose large spins aren't parallel lies 4.4 meV per Ni or Cr atom higher. The list leaves out further states, from +76 up.", "It is a half-metal, with its gap in the minority spin."]}}